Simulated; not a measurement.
{"series": "A surface atom desorbs with its end groups (the surface: bare InP(110); the earlier steps: 1 × X₂ on one In; what leaves with it: X; the atom: In)", "what_changes": "the halogen X", "about": "These values are gathered from the members' own records, and the series may have further members that aren't given here. A pair of members is compared in the methods that have both. The methods disagree on it if two put it in opposite orders, each by more than any stated margin, and it's otherwise too close to tell if one is within that margin. Signs are counted likewise. A percentage is null where the mean size is within the margin. Agreement between methods doesn't show that they're right.", "quantities": [{"quantity": "the largest rise on the whole way from the reactants to the products, any desorption included, in eV", "methods_and_checks": ["Plane-wave PAW DFT on slabs in the DFT code, with no zero-point terms. A learned potential proposed the structures, r²SCAN+rVV10 converged them, and any other method is a single point on those. This sort of step hasn't been checked against measurements. Where 17 saddles from the same search were set against experiments, mostly for small molecules on silicon and metals, r²SCAN+rVV10's energy from the gas was off by 0.38 eV on average (70% of their mean size), and too low in 16. RPBE has no dispersion term, so can put a state that dispersion binds, as it does a large adsorbed molecule, far too high. The methods' agreement is therefore also counted without it."], "members": [{"member": "F", "r²SCAN+rVV10": 2.78, "HSE06-D3(BJ)": 2.98, "rev-vdW-DF2": 1.99, "RPBE": 1.88}, {"member": "Cl", "note": "Its own record lists a doubt.", "r²SCAN+rVV10": 2.83, "HSE06-D3(BJ)": 3.12, "rev-vdW-DF2": 2.1, "RPBE": 2.04}, {"member": "Br", "note": "Its own record lists a doubt.", "r²SCAN+rVV10": 2.83, "HSE06-D3(BJ)": 3.15, "rev-vdW-DF2": 2.14, "RPBE": 2.07}], "agreement": {"margin": 0.03, "all methods but RPBE": {"on_each_member's_sign": {"agree": 3, "disagree": 0}, "on_each_pair's_order": {"agree": 2, "disagree": 0, "too_close_to_tell": 1}}, "all methods": {"on_each_member's_sign": {"agree": 3, "disagree": 0}, "on_each_pair's_order": {"agree": 2, "disagree": 0, "too_close_to_tell": 1}}, "HSE06-D3(BJ) against r²SCAN+rVV10": {"on_each_member's_sign": {"agree": 3, "disagree": 0}, "on_each_pair's_order": {"agree": 2, "disagree": 0, "too_close_to_tell": 1}, "mean_difference": 0.27, "mean_absolute_difference_as_percent_of_the_mean_size": 9.6, "mean_absolute_difference_in_changes_between_members_as_percent_of_their_mean_size": 240.0}, "rev-vdW-DF2 against r²SCAN+rVV10": {"on_each_member's_sign": {"agree": 3, "disagree": 0}, "on_each_pair's_order": {"agree": 2, "disagree": 0, "too_close_to_tell": 1}, "mean_difference": -0.737, "mean_absolute_difference_as_percent_of_the_mean_size": 26.2, "mean_absolute_difference_in_changes_between_members_as_percent_of_their_mean_size": 200.0}, "RPBE against r²SCAN+rVV10": {"on_each_member's_sign": {"agree": 3, "disagree": 0}, "on_each_pair's_order": {"agree": 2, "disagree": 0, "too_close_to_tell": 1}, "mean_difference": -0.817, "mean_absolute_difference_as_percent_of_the_mean_size": 29.0, "mean_absolute_difference_in_changes_between_members_as_percent_of_their_mean_size": 280.0}}}, {"quantity": "the reaction energy, in eV", "methods_and_checks": ["Plane-wave PAW DFT on slabs in the DFT code, with no zero-point terms. A learned potential proposed the structures, r²SCAN+rVV10 converged them, and any other method is a single point on those. This sort of step hasn't been checked against measurements. Where 17 saddles from the same search were set against experiments, mostly for small molecules on silicon and metals, r²SCAN+rVV10's energy from the gas was off by 0.38 eV on average (70% of their mean size), and too low in 16. RPBE has no dispersion term, so can put a state that dispersion binds, as it does a large adsorbed molecule, far too high. The methods' agreement is therefore also counted without it."], "members": [{"member": "F", "r²SCAN+rVV10": 2.78, "HSE06-D3(BJ)": 2.98, "rev-vdW-DF2": 1.99, "RPBE": 1.49}, {"member": "Cl", "note": "Its own record lists a doubt.", "r²SCAN+rVV10": 2.83, "HSE06-D3(BJ)": 3.12, "rev-vdW-DF2": 2.1, "RPBE": 1.48}, {"member": "Br", "note": "Its own record lists a doubt.", "r²SCAN+rVV10": 2.83, "HSE06-D3(BJ)": 3.15, "rev-vdW-DF2": 2.1, "RPBE": 1.44}], "agreement": {"margin": 0.03, "all methods but RPBE": {"on_each_member's_sign": {"agree": 3, "disagree": 0}, "on_each_pair's_order": {"agree": 2, "disagree": 0, "too_close_to_tell": 1}}, "all methods": {"on_each_member's_sign": {"agree": 3, "disagree": 0}, "on_each_pair's_order": {"agree": 0, "disagree": 1, "too_close_to_tell": 2}}, "HSE06-D3(BJ) against r²SCAN+rVV10": {"on_each_member's_sign": {"agree": 3, "disagree": 0}, "on_each_pair's_order": {"agree": 2, "disagree": 0, "too_close_to_tell": 1}, "mean_difference": 0.27, "mean_absolute_difference_as_percent_of_the_mean_size": 9.6, "mean_absolute_difference_in_changes_between_members_as_percent_of_their_mean_size": 240.0}, "rev-vdW-DF2 against r²SCAN+rVV10": {"on_each_member's_sign": {"agree": 3, "disagree": 0}, "on_each_pair's_order": {"agree": 2, "disagree": 0, "too_close_to_tell": 1}, "mean_difference": -0.75, "mean_absolute_difference_as_percent_of_the_mean_size": 26.7, "mean_absolute_difference_in_changes_between_members_as_percent_of_their_mean_size": 120.0}, "RPBE against r²SCAN+rVV10": {"on_each_member's_sign": {"agree": 3, "disagree": 0}, "on_each_pair's_order": {"agree": 0, "disagree": 1, "too_close_to_tell": 2}, "mean_difference": -1.34, "mean_absolute_difference_as_percent_of_the_mean_size": 47.7, "mean_absolute_difference_in_changes_between_members_as_percent_of_their_mean_size": 200.0}}}]}